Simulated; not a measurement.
{"formula": "CuGa2AsS2", "space_group": "I-4m2", "property": "lattice thermal conductivity", "of": {"temperature_K": 300}, "method": {"name": "the phonons' Boltzmann equation with three-phonon, four-phonon and isotope scattering, and wave-like tunnelling between branches, on forces from r²SCAN", "program": "The DFT code, phono3py 4.13 and FourPhonon 1.3, with our own scripts for the force constants", "known_error": "In our test of r²SCAN near 300 K on 44 crystals that are bonded in three dimensions, it lay typically 13% above single crystals' measured values and 50% above polycrystals', and one in ten was off by a factor of 2."}, "notes": ["The crystal is taken as perfectly ordered, and any mixing of its elements on one kind of site, as in a solid solution, would usually lower the conductivity, and greatly if their masses differ widely.", "The conductivity is a mean over directions, for the perfect lattice as it is at 0 K, whether or not that survives to this temperature.", "The force constants were fitted to the forces in 156 randomly displaced supercells, with Born charges found by perturbation theory with r²SCAN.", "The strongest bonds set the cubic forces' share, which says little of a loosely held atom.", "The carriers' medians are weighted by the heat that each mode carries, and that of the free path needn't be the product of the other two. These medians follow whichever modes still carry the heat, so more scattering can raise them.", "Branches are counted from the lowest at each wavevector.", "The phonons' mesh has 1,734 wavevectors, and a listed mode's share of the heat is that of all its equivalent wavevectors together. The modes nearest Γ also stand for the longer waves that the mesh misses, so their shares, and those of the lowest frequencies, depend on the mesh.", "Tunnelling between branches is in the conductivity, and is left out of the shares of the heat and of the medians.", "The grains' walls are taken to scatter every phonon. The values by axis within one grain have the bulk crystal's tunnelling.", "Wavevectors q are in the reciprocal axes of the conventional cell.", "The remaining notes are on the crystal's structure and ground state.", "r²SCAN puts Cu's and Ag's filled d levels too high, so such a compound's gap is typically 0.6 to 1.1 eV too narrow, and can close."], "structure": {"cell": {"a": 3.841, "c": 16.24}, "sites": [["Cu", "2a", 0, 0, 0], ["Ga", "4e", 0, 0, 0.3393], ["As", "2c", 0, 0.5, 0.25], ["S", "4f", 0, 0.5, 0.5782]], "relaxed_in": "r²SCAN", "starting_structure": "a calculated one, made by putting other elements into a structure from the Materials Project or the Crystallography Open Database and relaxing it with the learned potential PET-OMat"}, "values": {"conductivity_W_per_m_K": 10, "conductivity_by_axis_W_per_m_K": {"a": 11, "b": 11, "c": 7.5}, "isotopically_pure_conductivity_W_per_m_K": 10, "conductivity_in_100_nm_grains_W_per_m_K": 4.5, "conductivity_by_axis_within_one_100_nm_grain_W_per_m_K": {"a": 5.5, "b": 5.5, "c": 2.5}, "frequency_below_which_heat_is_carried_in_100_nm_grains_cm-1": {"50%": 65, "90%": 126}, "percent_of_heat_by_the_lowest_three_branches_in_100_nm_grains": 66, "lattice_thermal_diffusivity_mm2_per_s": 5.3, "isochoric_heat_capacity_MJ_per_m3_K": 1.89, "heat_carriers": {"median_free_path_nm": 150, "median_speed_km_per_s": 2.6, "median_lifetime_ps": 50, "percent_of_heat_capacity_that_carries_half_the_heat": 0.54}, "frequency_below_which_heat_is_carried_cm-1": {"50%": 40, "90%": 98}, "percent_of_heat_by_frequency_cm-1": {"0 to 20": 9, "20 to 40": 41, "40 to 60": 23, "60 to 80": 12, "80 to 100": 7, "100 to 120": 4, "120 to 140": 3, "over 140": 3}, "percent_of_heat_by_branch": {"1": 37, "2": 29, "3": 18, "4": 4, "5": 2, "6": 2, "7 to 18": 9}, "modes_that_carry_the_most_heat": [{"branch": 1, "at": "q = (1/17, 0, 0)", "equivalent_wavevectors": 4, "frequency_cm-1": 12, "speed_km_per_s": 2.3, "lifetime_ps": 850, "percent_of_heat": 5.5}, {"branch": 2, "at": "q = (1/17, 0, 1/3)", "equivalent_wavevectors": 8, "frequency_cm-1": 24, "speed_km_per_s": 2.8, "lifetime_ps": 190, "percent_of_heat": 4.0}, {"branch": 3, "at": "q = (1/17, 0, 0)", "equivalent_wavevectors": 4, "frequency_cm-1": 28, "speed_km_per_s": 5.4, "lifetime_ps": 100, "percent_of_heat": 3.8}, {"branch": 2, "at": "q = (1/17, 0, 0)", "equivalent_wavevectors": 4, "frequency_cm-1": 17, "speed_km_per_s": 3.3, "lifetime_ps": 260, "percent_of_heat": 3.6}, {"branch": 1, "at": "q = (1/17, 0, 1/3)", "equivalent_wavevectors": 8, "frequency_cm-1": 22, "speed_km_per_s": 2.6, "lifetime_ps": 180, "percent_of_heat": 3.3}, {"branch": 1, "at": "q = (2/17, 1/17, 1/3)", "equivalent_wavevectors": 16, "frequency_cm-1": 32, "speed_km_per_s": 2.6, "lifetime_ps": 100, "percent_of_heat": 2.7}, {"branch": 3, "at": "q = (1/17, 0, 1/3)", "equivalent_wavevectors": 8, "frequency_cm-1": 46, "speed_km_per_s": 5.2, "lifetime_ps": 33, "percent_of_heat": 2.5}, {"branch": 1, "at": "q = (1/17, 1/17, 0)", "equivalent_wavevectors": 4, "frequency_cm-1": 22, "speed_km_per_s": 3.1, "lifetime_ps": 230, "percent_of_heat": 2.5}], "heat_capacity_weighted_anharmonic_linewidth_percent_of_frequency": 1.8, "cubic_forces_at_classical_thermal_displacements_percent_of_harmonic": 19, "four_phonon_percent_of_heat_carrying_phonons_scattering": 13, "tunnelling_percent_of_conductivity": 1}, "ground_state": {"method": "r²SCAN", "program": "dft", "energy_above_hull_meV_per_atom": 39, "magnetic_order": "none"}, "notes_on_the_results": {"notes": ["The conductivity would be 16% higher without four-phonon scattering, and 1% lower in the relaxation-time approximation.", "Our own correction for the longest sound waves, which phono3py's mesh samples poorly, gives 14% of the conductivity.", "By the fitted force constants, the lowest optical mode at Γ is 74 cm⁻¹, moving the atoms mostly perpendicular to c, with 53% of its kinetic energy on Cu, 20% on Ga and 18% on As; and the lowest mode of the waves that double the cell, at the zone-boundary point q = (0, 0, 1), is 52 cm⁻¹, moving the atoms mostly perpendicular to c, with 46% of its kinetic energy on Ga, 35% on As and 13% on Cu.", "A separate calculation of its harmonic spectrum, by frozen waves, found no imaginary mode at its own wavevectors."]}, "run_times": {"this_property": ["Drawing of randomly displaced supercells: 2 s on 4 vCPUs (AMD EPYC).", "r²SCAN single point, 126 runs: from 11 s (18 atoms, 63 k-points) to 47 s (30 atoms, 4×4×4 k-mesh) on 16 vCPUs (AMD EPYC), summing to 43 min.", "r²SCAN single point, 34 runs (18 atoms, 45 k-points): 27 to 37 s each on 4 vCPUs (AMD EPYC), summing to 18 min.", "r²SCAN DFPT permittivity and Born charges with their ground state (6 atoms, 400 k-points, further k-points of its own for the field's response): 25 s on 16 vCPUs (AMD EPYC).", "phono3py and FourPhonon, phonon Boltzmann transport with three-phonon scattering and randomly sampled four-phonon processes, after a fit of force constants to given forces (6 atoms, 1,734 three-phonon q-points): 2.6 min on 16 vCPUs (Intel Xeon).", "Together these used 13 vCPU-hours."]}}